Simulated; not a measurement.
{"formula": "MoCr3", "space_group": "Fm-3m", "property": "plasma frequency and Fermi velocity", "method": {"name": "r²SCAN", "program": "The DFT code and BoltzTraP2 26.3.1", "known_error": "In our tests on 28 metals, its plasma frequencies missed the measured ones by 13% in the median and were mostly too high, most of all in the magnets Fe and FeSn, at 1.7 and 2.6 times the measured."}, "notes": ["BoltzTraP2 interpolated the bands from 5456 irreducible k-points. The sums over the Fermi surface are at 300 K, without spin–orbit coupling. The plasma frequency is Drude's, unscreened. All electrons are taken to have one mean free path λ, which isn't calculated. Correlations that make electrons heavier are left out.", "These are the figures of the magnetic order that is given, and can change much with that order.", "The remaining notes are on the crystal's structure and ground state.", "r²SCAN puts the magnetic metals Cr, Fe and Co too low in energy beside many of their compounds, so one that has been made can seem unstable, most of all where that element is among its competing phases.", "r²SCAN can give a metal moments that are too large, or that the real one lacks, and can choose the wrong order.", "r²SCAN's large moments on Cr made several metals' volumes over 5% too large in our tests."], "values": {"plasma_frequency_eV": 3.28, "rms_fermi_velocity_1e5_m_per_s": 5.01, "resistivity_times_mean_free_path_1e-16_ohm_m2": 24.3, "spin_polarisation_of_current_percent": 12}, "structure": {"cell": {"a": 5.998}, "sites": [["Mo", "4a", 0, 0, 0], ["Cr", "4b", 0.5, 0.5, 0.5], ["Cr", "8c", 0.25, 0.25, 0.25]], "relaxed_in": "r²SCAN", "starting_structure": "a calculated one from the Alexandria database"}, "ground_state": {"method": "r²SCAN", "program": "dft", "energy_above_hull_meV_per_atom": 92, "magnetic_order": "ferrimagnetic"}, "notes_on_the_results": {"notes": ["The mean plasma frequency is 2.46 eV for the majority spin and 2.18 eV for the minority spin, which add in squares. In these sums the two spins have 0.12 and 0.10 states per eV and atom, with root-mean-square velocities of 5.15 and 4.85 × 10⁵ m/s. With one relaxation time, the current's spin polarisation is 12%, in favour of the majority spin."]}, "run_times": {"this_property": ["r²SCAN single point with band energies, 8 runs (4 atoms, 16×16×16 k-mesh, spin-polarised): from 12 s (bands at 56 k-points) to 21 s (bands at 320 k-points) on 4 vCPUs (AMD EPYC), summing to 2.3 min.", "r²SCAN single point with band energies, 8 runs (4 atoms, 16×16×16 k-mesh, spin-polarised): from 7 s (bands at 1,012 k-points) to 13 s (bands at 1,091 k-points) on 16 vCPUs (AMD EPYC), summing to 74 s.", "BoltzTraP2, band interpolation and Boltzmann transport, 5 runs (4 atoms): from 12 s (6 bands, 56 irreducible k-points) to 79 s (7 bands, 2,024 irreducible k-points) on 4 vCPUs (AMD EPYC), summing to 2.3 min.", "BoltzTraP2, band interpolation and Boltzmann transport (4 atoms, 7 bands, 5,456 irreducible k-points): 5.4 min on 32 vCPUs (AMD EPYC).", "Together these used 3.5 vCPU-hours."]}}